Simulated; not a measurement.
{"step": "CC(O)CHC(O)O* → OC(O)CHCO* + C*", "face": "Pt(111)", "about": "Part of a network of reactions for the thermal atomic layer deposition of Pt on itself. The slab was cut from the crystal at rev-vdW-DF2's lattice (a = 3.954 Å), and is 6.8 Å thick, with its lowest 50% of atoms held. In rev-vdW-DF2's tests of this slab with Cl, CO and an adatom, a finer k-mesh than the energies' moved an energy of adsorption by up to 0.02 eV (1.5%), a wider cell (where the site was the same) by 0.03 eV (1.7%), and more held layers by 0.04 eV (2.7%), where the percentages are of those energies' mean size.", "method": "Plane-wave PAW DFT in our DFT code. rev-vdW-DF2 made the structures and vibrations, from starts that learned potentials proposed, and r²SCAN+rVV10, optB88-vdW and RPBE are single points on those structures. optB88-vdW is close kin to rev-vdW-DF2, so their agreement shows little, and RPBE has no dispersion, so it binds large fragments too weakly. A star marks what is adsorbed. Each fragment is alone in its cell on a clean face, where a film that grows is crowded and rough. Energies are electronic, with no zero-point energy unless they say so. The slab is Pt76, with its lowest 38 atoms held, in a cell of 1.29 nm² by 25 Å, with a dipole correction. Its k-mesh is 2×2 shifted for structures and 3×3 shifted for energies, which are extrapolated from a Gaussian smearing of 0.2 eV. Each energy had a search for lower electronic states. rev-vdW-DF2's also tested for a magnet, and the other methods have spin only where it found one. Wavenumbers are with the slab held still, so by the reduced mass the stretch of a bond to one of its atoms is too low, by up to about half where that atom is much the lighter. Reactants and products are each at their lowest found, and apart, from runs that aren't among those timed here. Atoms count as bonded within 1.22 times the sum of their covalent radii plus 0.1 Å, and hollows of different stacking aren't told apart.", "search": "The learned potential PET-MAD began 18 scans and 40 guesses with the bonds half made, and refined the lowest, which it also tried at 24 other places. Another learned potential climbed from 32 copies of the lowest tops. DFT tried 4 of the lowest paths, and a lower one may exist. Moves between sites and conformers are taken to be faster than the step. One calculator jumped between all these structures, which is the likely cause of any warning on its trajectory's energy.", "known_errors": ["Against 15 barriers of small molecules on Ru, Rh, Ir and NiAl, derived from measurements (three are those of functionals that match molecular beams, one of them RPBE), the mean absolute error was 0.41 eV (46% of the mean size) in rev-vdW-DF2, 0.50 (55%) in r²SCAN+rVV10, 0.35 (39%) in optB88-vdW and 0.16 (18%) in RPBE. On average rev-vdW-DF2 put the 7 from the gas 0.56 eV (77%) too low, the 5 splittings on the surface 0.29 eV (31%) too low and the 3 recombinations 0.28 eV (22%) too high. In rev-vdW-DF2, 29 differences between them of over 0.2 eV (0.87 on average) were 58% off, and 86% had the right sign. So rev-vdW-DF2 missed our pass mark (0.2 eV and 25%, with differences under 50% off and 85% right in sign). RPBE met it. Trends between faces are barely tested. No measured case had a halogen, a precursor or a large ligand, or was on Mo or a silicide.", "A random 162 steps were searched again on PET-MAD alone, about three times as hard and from another seed. In rev-vdW-DF2 its top was over 0.1 eV lower (about 14% of a typical barrier) in 24, and that much higher in 11. Only 10 of the lower ones were converged saddles that lead to the products, and those were at most 0.5 eV lower.", "As a test of the program alone, VASP made r²SCAN+rVV10 single points on the same structures for 1099 steps of smaller fragments without spin. Its barriers differed from our DFT code's by a mean 0.004 eV (0.6% of their mean size), and by at most 0.03."], "outcome": "The top is a saddle that was converged on DFT's forces, with a negative curvature along its mode. DFT relaxations from its two sides gave the structures before and after it. Those could stop at 0.05 eV/Å, so either may be a shelf and no true minimum.", "top_above_the_reactants_eV": {"rev-vdW-DF2": 0.64, "r²SCAN+rVV10": 0.75, "optB88-vdW": 0.65, "RPBE": 0.51, "range": "0.24 eV, 38% of their mean size (0.11 eV without RPBE)"}, "reaction_energy_eV": {"rev-vdW-DF2": -0.44, "r²SCAN+rVV10": -0.46, "optB88-vdW": -0.46, "RPBE": -0.61, "range": "0.17 eV, 35% of their mean size (0.02 eV without RPBE)", "signs": "agree"}, "rates": {"about": "By transition-state theory, at kT/h over the highest in free energy of the top and the two sides, with no tunnelling, diffusion or count of equivalent paths. Where two fragments meet, a constant is per site, and is to be multiplied by both coverages. The adsorbate's atoms vibrate harmonically on a rigid slab, with imaginary modes and those under 50 cm⁻¹ raised to that, which understates the entropy of what is loosely bound.", "°C": [200, 300, 400], "forward": {"rev-vdW-DF2_zero_point_change_to_the_top_eV": -0.06, "rev-vdW-DF2_prefactor_over_the_top_at_300_°C_per_s": "1.4e+13", "log10_rate_constant_per_s": {"rev-vdW-DF2": [6.9, 8.0, 8.8], "r²SCAN+rVV10": [5.6, 7.0, 8.0], "optB88-vdW": [6.8, 8.0, 8.8], "RPBE": [8.3, 9.2, 9.8], "range": [2.7, 2.2, 1.8], "range_without_RPBE": [1.3, 1.0, 0.8]}}, "backward": {"rev-vdW-DF2_zero_point_change_to_the_top_eV": -0.04, "rev-vdW-DF2_prefactor_over_the_top_at_300_°C_per_s": "4.6e+12", "log10_rate_constant_per_s": {"rev-vdW-DF2": [1.5, 3.5, 4.9], "r²SCAN+rVV10": [0.2, 2.4, 3.9], "optB88-vdW": [1.2, 3.3, 4.7], "RPBE": [1.2, 3.2, 4.6], "range": [1.3, 1.1, 1.0], "range_without_RPBE": [1.3, 1.1, 1.0]}}}, "in_rev-vdW-DF2": {"apart": {"CC(O)CHC(O)O*": "C to 3 Pt; C to 1 Pt; O to 1 Pt (×2)", "C*": "C to 3 Pt", "OC(O)CHCO*": "C to 1 Pt (×2); O to 1 Pt"}, "along_the_path": {"before": {"eV_against_the_top_on_the_structures_mesh": -0.65, "parting_C1–C2_Å": 1.51, "bonded": "C to 3 Pt; C to 1 Pt; O to 1 Pt"}, "top": {"eV_against_the_top_on_the_structures_mesh": 0.0, "parting_C1–C2_Å": 1.98, "bonded": "C to 3 Pt; C to 1 Pt (×2); O to 1 Pt"}, "after": {"eV_against_the_top_on_the_structures_mesh": -0.42, "parting_C1–C2_Å": 2.67, "bonded": "C to 3 Pt; C to 1 Pt (×2); O to 1 Pt"}}, "at_the_top": {"bonds_to_the_slab_Å": {"C1–Pt(s)": [1.91, 1.93, 2.0], "C2–Pt(s)": [2.24], "C4–Pt(s)": [2.09], "O8–Pt(s)": [2.05]}, "own_bonds_Å": {"C2–O3": 1.19, "C2–C4": 1.52, "C4–H5": 1.1, "C4–C6": 1.54, "C6–O7": 1.22, "C6–O8": 1.32}, "bader_charge_e": -0.67, "bader_charges_e": {"C1": -0.28, "C2": 0.99, "O3": -1.02, "C4": -0.05, "H5": 0.1, "C6": 1.6, "O7": -1.05, "O8": -0.97}, "work_function_eV": {"clean": 5.95, "with_it": 6.54}, "d_band_centre_of_the_bonded_atoms_when_clean_eV": -2.18, "largest_move_of_a_slab_atom_Å": 0.2, "wavenumbers_cm-1": "331i 68 104 124 151 198 269 300 323 411 492 543 628 646 669 726 840 860 990 1107 1155 1653 1751 2980", "structure_Å": "C1 0.00 0.00 0.91; C2 -0.44 1.44 2.19; O3 -1.13 1.10 3.09; C4 0.59 2.56 2.10; H5 1.48 2.29 2.68; C6 -0.09 3.79 2.73; O7 0.29 4.19 3.82; O8 -1.13 4.33 2.11; Pt(s) 1.70 0.16 0.06; Pt(s) -0.77 -1.59 0.14; Pt(s) -1.19 1.38 0.08; Pt(s) 1.19 2.94 0.14; Pt(s) -1.39 4.13 0.10"}}, "run_times": ["a search for a fragment's poses with the learned potential PET-MAD (84 atoms): 1,046 s on 16 vCPUs (Intel Xeon).", "a search for a step's saddles with the learned potential PET-MAD (84 atoms): 708 s on 16 vCPUs (Intel Xeon).", "rev-vdW-DF2 search for a saddle and its ends in our DFT code, with the learned potential PET-MAD choosing the steps, 2 runs (84 atoms): 885 to 1,074 s each on 16 vCPUs (AMD EPYC, Intel Xeon).", "rev-vdW-DF2 relaxation of a slab in our DFT code (76 atoms): 85 s on 16 vCPUs (Intel Xeon).", "rev-vdW-DF2 single point on a slab in our DFT code, with a search for lower electronic states, 3 runs (76 to 84 atoms): 26 to 529 s each on 16 vCPUs (AMD EPYC).", "r²SCAN+rVV10 single point on a slab in our DFT code, with a search for lower electronic states, 2 runs (76 to 84 atoms): 201 to 483 s each on 16 vCPUs (AMD EPYC).", "optB88-vdW single point on a slab in our DFT code, with a search for lower electronic states, 2 runs (76 to 84 atoms): 106 to 119 s each on 16 vCPUs (AMD EPYC).", "RPBE single point on a slab in our DFT code, with a search for lower electronic states, 2 runs (76 to 84 atoms): 88 to 147 s each on 16 vCPUs (Intel Xeon).", "searches for saddles and their ends with a learned potential, and not DFT (84 atoms): 22 s on one shared H100.", "rev-vdW-DF2 force constants of an adsorbate by finite differences in our DFT code, 2 runs (84 atoms): 606 to 1,639 s each on 16 vCPUs (AMD EPYC, Intel Xeon)."]}